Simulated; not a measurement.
{"formula": "Cs2Ga2Sb2O7", "space_group": "P-3m1", "property": "Mössbauer parameters", "of": {"nucleus": "121Sb"}, "method": {"name": "r²SCAN", "program": "dft", "known_error": "In our tests its isomer shifts missed 16 measured ones by 0.5 mm/s on average, and its quadrupole couplings missed 83 measured ones of various elements, three of them Sb's, by 10% in the median."}, "notes": ["The parameters are for atoms at rest. Velocities are for the γ ray of 37.13 keV. The coupling is eQVzz, for the ground level's tabulated quadrupole moment Q of −543 mb (Stone, IAEA, INDC(NDS)-0833, 2021).", "The isomer shift is against InSb, from the density at the nucleus by a straight line that is fitted to the measured shifts of 16 sites. In our tests that line put InSb itself at +0.47 mm/s, and not at zero. How well it ranks similar crystals hasn't been tested.", "Spin–orbit coupling is left out, which can move the gradients at and beside Sb. In our tests it moved some heavy elements' by next to nothing, and Bi's in Bi₂Se₃ by over half.", "The remaining notes are on the crystal's structure and ground state.", "The gap in r²SCAN is typically 20 to 30% too narrow, by our tests."], "values": {"sites": {"Sb": {"isomer_shift_mm_per_s": -1.19, "quadrupole_coupling_mm_per_s": 14.23, "Vzz_1e21_V_per_m2": -32.5, "asymmetry": 0, "Vzz_axis": "along c"}}}, "structure": {"cell": {"a": 5.815, "c": 9.099}, "sites": [["Cs", "2d", "1/3", "2/3", 0.4043], ["Ga", "2c", 0, 0, 0.1958], ["Sb", "2d", "1/3", "2/3", 0.8468], ["O", "1a", 0, 0, 0], ["O", "6i", 0.1711, 0.8289, 0.7281]], "relaxed_in": "r²SCAN", "starting_structure": "a calculated one, made by putting other elements into a structure from the Materials Project or the Crystallography Open Database and relaxing it with the learned potential PET-OMat"}, "ground_state": {"method": "r²SCAN", "program": "dft", "energy_above_hull_meV_per_atom": 0, "magnetic_order": "none"}, "notes_on_the_results": {"notes": ["By Löwdin's projections, Sb's valence shell holds 1.57 s and 1.98 p electrons, of which the p orbital along the axis of Vzz holds 0.91 electrons, and the two across it 0.53 each on average. These counts move charge from anions to cations, so they compare only between sites with like neighbours, and to about 0.03 electron. In our tests such counts followed large changes of a gradient, but not always those of about 10%. In a few test crystals an s electron was worth about −19 mm/s of shift, and a p electron +1."]}, "run_times": {"this_property": ["r²SCAN single point with electric field gradients (13 atoms, 196 k-points): 20 s on 4 vCPUs (Intel Xeon).", "r²SCAN single point (13 atoms, 196 k-points): 21 s on 4 vCPUs (Intel Xeon).", "Together these used 2.7 vCPU-minutes."]}}